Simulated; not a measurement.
{"formula": "Mn3Ge", "space_group": "Pm-3m", "property": "Raman spectrum", "method": {"name": "harmonic modes at Γ, from force constants by displacements in r²SCAN", "program": "The DFT code, with our own scripts for the modes and their symmetries", "known_error": "In our tests on 8 metals, half of 23 measured Raman lines were met within 2.1%, but three were 13 to 15% off."}, "notes": ["The magnetic order has less symmetry than the atoms, and the modes are averaged over its domains, so any splitting that it causes is left out.", "Scattering by magnons is left out.", "The k-points can move a metal's low modes far: in our tests a denser mesh raised one by half in one metal, and made a large imaginary one real in another.", "The remaining notes are on the crystal's structure and ground state.", "A real form can lie above another if it is made at high pressure or temperature. DFT can also misrank two forms, as r²SCAN puts rutile above anatase, and hcp Co above bcc.", "A non-collinear magnetic order, of which none was calculated, may be lower.", "r²SCAN can give a metal moments that are too large, or that the real one lacks, and can choose the wrong order.", "r²SCAN's large moments on Mn made several metals' volumes over 5% too large in our tests."], "caution": "The crystal's structure or ground state is in some doubt; see the notes after the results.", "structure": {"cell": {"a": 3.809}, "sites": [["Mn", "3c", 0, 0.5, 0.5], ["Ge", "1a", 0, 0, 0]], "relaxed_in": "r²SCAN", "starting_structure": "a calculated one from the Materials Project"}, "values": {"lines_allowed_by_symmetry": 0, "strongest_line_cm-1": null, "strongest_line_percent_of_area": null, "strongest_line_efficiency_1e-9_per_cm_per_sr": 0, "total_efficiency_1e-9_per_cm_per_sr": 0, "lines": [], "optical_modes_by_where_symmetry_allows_them": {"infrared": "2T1u", "neither Raman nor infrared": "T2u"}}, "ground_state": {"method": "r²SCAN", "program": "dft", "energy_above_hull_meV_per_atom": 21, "magnetic_order": "antiferromagnetic"}, "notes_on_the_results": {"notes": ["There is no first-order Raman line. Weaker scattering by pairs of phonons isn't calculated.", "A separate calculation of its harmonic spectrum, by frozen waves, found no imaginary mode at its own wavevectors.", "The remaining notes are on the crystal's structure and ground state.", "Another structure of this formula, one from our own calculations in space group I4/mmm, lies 15 meV per atom below the crystal.", "In its magnetic order, a distortion strains the crystal by up to 1.4% and shifts atoms by up to 0.07 Å, which is averaged out in the structure that is given."]}, "run_times": {"this_property": ["r²SCAN finite-difference Γ-point phonons with their ground state (8 atoms, 810 k-points, spin-polarised): 9.2 min on 16 vCPUs (AMD EPYC)."]}}